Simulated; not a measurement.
{"formula": "Sr4CaTe5", "space_group": "I4/mmm", "property": "Bader charges", "method": {"name": "r²SCAN+rVV10, with Bader's analysis of the density", "program": "our DFT code", "known_error": "In our tests on over 100 crystals, our DFT code's and VASP's mean charges of an element differed by 0.01 e in the median, and by about 0.3 e at most, in perchlorates, where our DFT code's match a calculation with all the electrons."}, "notes": ["A Bader charge is not an oxidation state: in a salt it's usually smaller, and in an alloy it also counts how the atoms share the space.", "Our own script averages the atoms' charges, and gives any maximum of the density on a bond between two like atoms of a non-metal or metalloid to those atoms.", "The values leave out spin–orbit coupling.", "The remaining notes are on the crystal's structure and ground state.", "The gap in r²SCAN+rVV10 is typically 20 to 30% too narrow, by our tests.", "With spin–orbit coupling a gap in r²SCAN+rVV10 is usually too narrow, so it needn't be nearer the real one than the gap without."], "structure": {"cell": {"a": 4.676, "c": 33.005}, "sites": [["Sr", "4e", 0, 0, 0.199], ["Sr", "4e", 0, 0, 0.4011], ["Ca", "2a", 0, 0, 0], ["Te", "2b", 0, 0, 0.5], ["Te", "4e", 0, 0, 0.0974], ["Te", "4e", 0, 0, 0.3002]], "relaxed_in": "r²SCAN+rVV10", "starting_structure": "a calculated one from the Alexandria database"}, "values": {"mean_charges_e": {"Sr": 1.48, "Ca": 1.51, "Te": -1.48}, "mean_basin_volumes_Å3": {"Sr": 20.4, "Ca": 15.8, "Te": 52.7}}, "ground_state": {"method": "r²SCAN+rVV10", "program": "our DFT code", "energy_above_hull_meV_per_atom": 10, "magnetic_order": "none"}, "run_times": {"this_property": ["Our DFT code, r²SCAN+rVV10 single point with Bader charges (10 atoms, 128 k-points): 31 s on 4 vCPUs (AMD EPYC)."]}}